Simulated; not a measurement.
{"formula": "La2MgRhO6", "space_group": "P-1", "property": "band gap", "method": {"name": "HSE06, without phonons or spin–orbit coupling", "program": "dft", "known_error": "In our one test on a magnet of a 4d or 5d metal HSE06's gap was about 2 eV wider than the measured one, and in 44 magnetic insulators of 3d metals it missed by 0.7 eV on average."}, "notes": ["The least direct gap is taken within one spin.", "HSE06's band edges were sought on its k-mesh, at points where the ground state's bands lie at or near their edges, and where its own levels pointed to a narrower gap. So a place that symmetry doesn't fix is usually taken from those bands, and is only rough.", "An atomic sphere holds only a third to three quarters of a 4d or 5d ion's spin.", "Coordinates of k are in the reciprocal axes of the conventional cell.", "The remaining notes are on the crystal's structure and ground state.", "Without a U, r²SCAN can turn an insulating oxide or halide with moments into a metal.", "r²SCAN can give a metal moments that are too large, or that the real one lacks, and can choose the wrong order."], "caution": "Some of these results are doubtful; see the notes after them.", "structure": {"cell": {"a": 5.495, "b": 5.516, "c": 5.531, "alpha": 60.91, "beta": 61.45, "gamma": 61.6}, "sites": [["La", "2i", 0.2456, 0.2501, 0.2559], ["Mg", "1a", 0, 0, 0], ["Rh", "1h", 0.5, 0.5, 0.5], ["O", "2i", 0.1866, 0.3204, 0.7232], ["O", "2i", 0.2313, 0.8148, 0.6813], ["O", "2i", 0.3337, 0.7468, 0.1733]], "relaxed_in": "r²SCAN", "starting_structure": "a calculated one from the Alexandria database"}, "values": {"band_gap_eV": 1.25, "gap_type": "indirect", "valence_top_at": "zone-boundary point k = (0.5, 0.5, 0)", "conduction_bottom_at": "near k = (−0.04, 0.25, 0.32)", "least_direct_gap_eV": 1.47, "least_direct_gap_at": "near k = (−0.04, 0.25, 0.38)", "sizes_of_the_largest_moments_within_atomic_spheres_μB": {"Rh": 0.58}}, "ground_state": {"method": "r²SCAN", "program": "dft", "energy_above_hull_meV_per_atom": 9, "band_gap_eV": 0.0, "magnetic_order": "ferromagnetic"}, "notes_on_the_results": {"notes": ["Both edges belong to the minority spin.", "HSE06 can hold up moments and open a false gap in a compound of a 4d or 5d metal that is really a metal, as many ruthenates and molybdates are.", "The structure was relaxed as a metal's, since r²SCAN leaves it no gap.", "The remaining notes are on the crystal's structure and ground state.", "The crystal's relaxation began in space group R-3 with 10 atoms in the primitive cell, and didn't keep that symmetry.", "The crystal lies 9 meV per atom above another structure of this formula, a measured one (COD 1521886) in space group P2_1/c.", "The ground state leaves out spin–orbit coupling, which is strong on Rh, and can change or remove the moments, and with them the order and any gap."]}, "run_times": {"this_property": ["HSE06 single point with band energies, 3 runs (10 atoms, 5×5×5 k-mesh, spin-polarised): from 57 s (bands at 13 k-points) to 76 s (bands at 15 k-points) on 16 vCPUs (AMD EPYC), summing to 3.3 min."]}}